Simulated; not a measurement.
{"formula": "TaCr4Ga", "space_group": "F-43m", "property": "band gap", "method": {"name": "HSE06, without phonons or spin–orbit coupling", "program": "dft", "known_error": "In our tests HSE06 closed several narrow gaps, of up to 0.3 eV, and an optical one of 0.75 eV. A zero can also be false where the real crystal has a lower symmetry."}, "notes": ["The remaining notes are on the crystal's structure and ground state.", "r²SCAN puts the magnetic metals Cr, Fe and Co too low in energy beside many of their compounds, so one that has been made can seem unstable, most of all where that element is among its competing phases."], "values": {"band_gap_eV": 0.0, "band_gap_with_spin_orbit_eV": null}, "structure": {"cell": {"a": 6.788}, "sites": [["Ta", "4a", 0, 0, 0], ["Cr", "16e", 0.6236, 0.6236, 0.6236], ["Ga", "4c", 0.25, 0.25, 0.25]], "relaxed_in": "r²SCAN", "starting_structure": "a calculated one from the Alexandria database"}, "ground_state": {"method": "r²SCAN", "program": "dft", "energy_above_hull_meV_per_atom": 279, "band_gap_eV": 0.0, "band_gap_with_spin_orbit_eV": 0.0, "magnetic_order": "none"}, "notes_on_the_results": {"notes": ["HSE06 with spin–orbit coupling wasn't run, since so plain a metal would have no gap with it either."]}, "run_times": {"this_property": ["HSE06 single point with band energies (6 atoms, 6×6×6 k-mesh, bands at 3 k-points): 23 s on 16 vCPUs (Intel Xeon)."]}}